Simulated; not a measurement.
{"property": "capture of carriers at a defect's level", "host": "α-quartz SiO₂", "formula": "SiO2", "space_group": "P3_221", "defect": "As on a site of Si next to an interstitial O", "symbol": "As_Si–O_i", "level": "(+1/0)", "method": "Every value is calculated by DFT, and not measured, in our plane-wave PAW DFT code. Each is under its method's name: the screened hybrid HSE06; DD-r²SCAN, which is r²SCAN with a share of 1/ε∞ = 0.417 of unscreened exact exchange; the middle-range hybrid HISS; or plain r²SCAN, whose gap is too narrow. The cell has 144 sites, on r²SCAN's lattice, with one mean-value k-point and smooth cutoffs centred on 510 eV (HSE06 and HISS) and 540 eV (DD-r²SCAN and r²SCAN). Each charge's start came from a search of many sites, shapes and spins in r²SCAN and HSE06, on an earlier build. HSE06 relaxed those starts. To find two states that a downhill path joins, one charge's structure is then given the other charge and relaxed. Each method relaxed both states at those spins, and followed each along the line through the minima, with closed shells kept unpolarised. Lower electronic states were searched for at both minima's structures, and not at the other points. The points take a looser SCF tolerance than the default, which moved a test's energy by under 0.2 meV. Where the carrier leaves its orbital on the defect, the difference of the two curves is extended as a straight line. Levels have Kumagai and Oba's correction (Phys. Rev. B 89, 195205), and count from that method's own band edges. The ions beyond the cell are added, as a second vibration that a point charge displaces, to the relaxation energies, Huang–Rhys factors, light, barriers and cross-sections. Cross-sections follow Alkauskas, Yan and Van de Walle (Phys. Rev. B 90, 075202), on each method's anharmonic curves. All take HSE06's electron–phonon coupling with the bands within 26 meV of the edge, uncorrected for the cell's charge, and a point charge's Sommerfeld factor at HSE06's harmonic mean mass. That analysis is by our own code. There is no spin–orbit coupling, dispersion term, vibrational entropy or narrowing of the gap by vibrations.", "lab_check": {"result": "This kind missed most of the marks that were set before it was compared with measurements. Only its levels passed. The figures are HSE06's, mostly for Si, Ge and GaN, and no gate oxide or silicon nitride was checked.", "levels": "Passed in HSE06 and DD-r²SCAN, and missed in the other two. 55 of 57 were found, and missed by 0.13 eV on average (10% of the gap), and by up to 0.67. DD-r²SCAN's missed by 0.13, HISS's by 0.18 and r²SCAN's by 0.28. Differences within a host missed by 0.14 eV, which is 90% of their mean size, though those over 0.2 eV had the right sign in 93% of pairs. The only three in oxides (Ga₂O₃ and ZnO) were all about 0.4 eV too shallow (34 to 71% of their depth). HSE06's gaps of GaN and AlN are 8% too narrow, and the other hybrids' 5 to 16% too wide. Oxides' gaps may be further off.", "relaxation_energies": "Missed. 20 were too large by 0.17 eV on average (53% of the measured mean), as an offset and not a factor, and the other hybrids' were larger still. In GaN about 0.07 eV of that comes from how the measured ones are defined. Changes within a host were good to 28%, and those over 0.1 eV had the right sign in 96% of pairs. Ten phonon energies were 37% too low, largely as they leave out the ions beyond the cell.", "light": "Missed. All 16 energies were too low, by 0.45 eV on average (17%; DD-r²SCAN's missed by 12% and HISS's by 11%) and by up to 1.3 in ZnO, though changes over 0.2 eV within a host all had the right sign. Ten widths in GaN were within 11% on average, but their order was unreliable.", "cross_sections": "Missed badly. 30 of 44 got a value. The 16 that release under three times their relaxation energy were off by a median factor of 10, and by up to 10⁵. The other 14 were off by a median factor of about 6,000, and by up to 10¹⁰ or more, nearly all too low, as were all 7 at attractive centres.", "barriers": "Missed. The cross-sections' own had a value for only 11, which missed by 0.02 eV on average, or as much as their size. Of the 16 classical barriers on the curves, 8 were under 0.1 eV, and the rest were 0.12 to 2.3 eV. So a high barrier or a small cross-section here doesn't show that the real capture is slow."}, "known_error": "A random sample, of 69 levels of 25 defects, was repeated in HSE06 in a cell about twice as large, at one k-point. In gaps over 2 eV the levels moved by 0.3% of the gap on average, the relaxation energies by 1.5% of their mean and the barriers by 5% of theirs. In narrower gaps those were 1.3%, 7% and 27%, the last mostly in a few cases. Cross-sections typically moved under twofold, but at worst by over 10⁵ (in Ge). By the later, fuller set of those repeats, about one in nine distances between the minima, and one in seven Huang–Rhys factors, moved by 10% or more. Searching 26 crossings in all coordinates changed their barriers by about 20% of their mean, and lowered 5 by over 0.1 eV. In a small cell, VASP's HSE06 repeated 172 sums of the two relaxation energies to 0.3% of their mean in the wider gaps, and to 0.5% in the narrower. In one more it ended in another electronic state, and was 55% higher. A barrier that rests on an extended curve is rough. Searching 61 defects again, with three times the random moves, found a lower state at 7 of their 183 stable charges (4%).", "definitions": "Q is the mass-weighted distance along the straight line from the higher charge's minimum (x = 0) to the lower's (x = 1). A charge's relaxation energy is its energy at the other's structure above its own minimum. Its phonon energy is from the cell's curvature along Q about that minimum, and its Huang–Rhys factor counts the phonons in its relaxation. A barrier on the curves is the least classical energy at which the two states meet, with the carrier at its band's edge. Tunnelling or a crossing off the line can make a real activation energy far lower, and a repulsive centre's field adds to it. Marcus's is (released − λ)²/4λ, for the mean relaxation energy λ, where the two are within twofold. A capture is inverted if it releases more than the final charge's relaxation energy. Light's energies are vertical ones, between the level and that band's edge. They're given where they lie in the gap and both charges keep the carrier on the defect, and don't show that it glows. A width is at half height, for a Gaussian. It takes one vibration along the line for all those in the cell, and so is narrower than they would give wherever soft and stiff ones both take part. A cross-section is for direct capture by many phonons alone, into one final structure, and is the coefficient over √(3kT/m), with the density-of-states mass. It leaves out capture through excited or hydrogen-like states, other vibrations, Auger capture and light, so a real one can be far larger. The carrier is taken to be in its band, though many oxides trap holes by themselves. A host's atom between the sites, with an empty site beside it, has sometimes just swung aside by about 1 Å, with its bonds whole. A small v is a vacancy.", "notes_with_values_in_HSE06_unless_they_name_another_method": ["Some of these results are doubtful; see the notes after them."], "band_gap_eV": {"HSE06": 7.82, "DD-r²SCAN": 10.58, "HISS": 8.97, "r²SCAN": 6.61}, "level_above_valence_band_eV": {"HSE06": 4.13, "DD-r²SCAN": 5.95, "HISS": 4.99, "r²SCAN": 3.09}, "distance_between_the_minima_u½Å": {"HSE06": 5.09, "DD-r²SCAN": 5.21, "HISS": 5.21, "r²SCAN": 5.13}, "longest_move_of_an_atom_Å": {"HSE06": 0.59, "DD-r²SCAN": 0.59, "HISS": 0.59, "r²SCAN": 0.6}, "part_of_each_relaxation_energy_from_ions_beyond_the_cell_eV": 0.33, "states": [{"charge": 1, "net_spin_μB": 0, "structure_in_HSE06": "One As lies 0.36 Å from a 4-fold site of Si, with 4 O at 1.66 to 1.71 Å. One O lies 0.83 Å from a 2-fold site of O, with 1 O at 1.44 Å and 1 As at 1.71 Å. Those two atoms are 1.71 Å apart.", "relaxation_energy_eV": {"HSE06": 2.55, "DD-r²SCAN": 2.92, "HISS": 2.85, "r²SCAN": 2.32}, "phonon_energy_meV": {"HSE06": 28, "DD-r²SCAN": 30, "HISS": 29, "r²SCAN": 27}, "Huang_Rhys_factor": {"HSE06": 81.0, "DD-r²SCAN": 90.0, "HISS": 89.0, "r²SCAN": 75.0}}, {"charge": 0, "net_spin_μB": 1, "structure_in_HSE06": "One As lies 0.62 Å from a 4-fold site of Si, with 4 O at 1.73 to 1.84 Å. One O lies 0.84 Å from a 2-fold site of O, with 1 O at 1.42 Å and 1 As at 1.78 Å. Those two atoms are 1.78 Å apart.", "relaxation_energy_eV": {"HSE06": 2.62, "DD-r²SCAN": 3.11, "HISS": 2.98, "r²SCAN": 2.46}, "phonon_energy_meV": {"HSE06": 35, "DD-r²SCAN": 36, "HISS": 36, "r²SCAN": 34}, "Huang_Rhys_factor": {"HSE06": 69.0, "DD-r²SCAN": 80.0, "HISS": 77.0, "r²SCAN": 66.0}}], "electron_capture": {"reaction": "As_Si–O_i(+1) + e⁻ → As_Si–O_i(0)", "centre": "attractive", "energy_released_eV": {"HSE06": 3.7, "DD-r²SCAN": 4.63, "HISS": 3.98, "r²SCAN": 3.52}, "barrier_on_the_curves_eV": {"HSE06": "not found, as the level stops moving", "DD-r²SCAN": "not found, as the level stops moving", "HISS": "not found, as the level stops moving", "r²SCAN": "not found, as the level stops moving"}, "Marcus's_barrier_eV": {"HSE06": 0.12, "DD-r²SCAN": 0.22, "HISS": 0.1, "r²SCAN": 0.13}, "emitted_light_eV": {"HSE06": 1.08, "DD-r²SCAN": 1.52, "HISS": 1.0, "r²SCAN": 1.06}, "its_width_at_0_K_eV": {"HSE06": 0.52, "DD-r²SCAN": 0.52, "HISS": 0.52, "r²SCAN": 0.51}, "absorbed_light_that_frees_the_carrier_eV": {"HSE06": 6.25, "DD-r²SCAN": 7.55, "HISS": 6.83, "r²SCAN": 5.84}, "no_cross_section": "The curves give none."}, "hole_capture": {"reaction": "As_Si–O_i(0) + h⁺ → As_Si–O_i(+1)", "centre": "neutral", "energy_released_eV": {"HSE06": 4.13, "DD-r²SCAN": 5.95, "HISS": 4.99, "r²SCAN": 3.09}, "Marcus's_barrier_eV": {"HSE06": 0.23, "DD-r²SCAN": 0.71, "HISS": 0.37, "r²SCAN": 0.05}, "emitted_light_eV": {"HSE06": 1.58, "DD-r²SCAN": 3.03, "HISS": 2.15, "r²SCAN": 0.77}, "its_width_at_0_K_eV": {"HSE06": 0.68, "DD-r²SCAN": 0.73, "HISS": 0.72}, "absorbed_light_that_frees_the_carrier_eV": {"HSE06": 6.74, "DD-r²SCAN": 9.06, "HISS": 7.97, "r²SCAN": 5.55}, "direct_multiphonon_cross_section_at_300_K_cm²": {"HSE06": 2.4e-19, "DD-r²SCAN": "under 1e-24", "HISS": 8.9e-22, "r²SCAN": 1.6e-16}, "in_HSE06": {"coupling_eV_per_u½Å": 0.0051, "coupling_taken_at": "As_Si–O_i(+1)", "Sommerfeld_factor_at_300_K": 1.0, "coefficient_at_300_K_cm³_per_s": 1.4e-12, "cross_section_cm²": {"150 K": 1.1e-19, "450 K": 6.6e-19}, "its_activation_energy_near_300_K_eV": 0.05}}, "agreement_between_methods": {"the_level_lies": {"in the gap's upper half": "HSE06, DD-r²SCAN and HISS", "in the gap's lower half": "r²SCAN"}, "the_electron's_capture_is": {"inverted": "HSE06, DD-r²SCAN, HISS and r²SCAN"}, "the_hole's_capture_is": {"inverted": "HSE06, DD-r²SCAN, HISS and r²SCAN"}, "range_of_λ_among_the_hybrids_as_percent_of_its_mean": 15}, "atoms_in_HSE06": {"orbital_that_takes_the_carrier": "By Löwdin's projections at x = 0.4 and one k-point, which can make like atoms differ, it has 44% on As1 (mostly s), 16% on O5 (mostly p), 15% on O4 (mostly p) and 6% on O3 (mostly p), and 1% on the half of the atoms that is furthest from the defect.", "bonds_and_near_distances_that_change_most_Å_from_+1_to_0": ["O4–O5 2.84 → 3.57", "O5–As1 1.659 → 1.838", "O4–As1 1.658 → 1.801", "O3–As1 1.658 → 1.726", "As1–O1 1.714 → 1.779", "O4–Si2 1.681 → 1.624", "Si1–O3 1.682 → 1.629"], "columns": "atom | place at x = 0, in Å from the defect's middle | move to x = 1, in Å | moments at x = 0 and 1, in μB | Bader charges likewise", "nearest_atoms": ["As1 | 0.20 0.70 0.45 | -0.10 0.27 0.07 | 0.00 0.38 | 3.03 2.34", "O1 | -0.20 -0.70 -0.45 | 0.01 0.19 0.03 | 0.00 0.02 | -0.61 -0.61", "O2 | 0.66 -0.46 -1.58 | -0.04 0.04 0.00 | 0.00 0.00 | -0.80 -0.86", "O3 | 1.81 0.84 0.82 | -0.01 0.04 -0.01 | 0.00 0.05 | -1.39 -1.44", "O4 | -0.20 2.08 -0.38 | 0.36 0.06 -0.46 | 0.00 0.21 | -1.39 -1.39", "O5 | -0.68 0.34 1.82 | 0.01 -0.37 0.05 | 0.00 0.23 | -1.40 -1.39", "Si1 | 2.83 0.27 2.03 | -0.05 0.03 -0.06 | 0.00 0.01 | 3.35 3.35", "Si2 | -1.18 2.58 -1.66 | 0.09 0.02 -0.12 | 0.00 0.01 | 3.35 3.34", "O6 | -0.20 3.16 -2.78 | -0.19 0.10 -0.29 | 0.00 0.01 | -1.67 -1.67"]}, "curves_in_HSE06": {"columns": "x | Q in u½Å | the cell's energy in eV above its own minimum, of As_Si–O_i(+1) | of As_Si–O_i(0). Brackets mark a point that the curve leaves out, as one charge's electrons are changing their state there or before it, and a dash one that wasn't obtained.", "points": ["-0.90 | -4.57 | 2.630 | 4.453", "-0.69 | -3.50 | 1.430 | 3.521", "-0.47 | -2.41 | 0.628 | 2.940", "-0.24 | -1.25 | 0.157 | 2.591", "0.00 | 0.00 | 0.000 | 2.285", "0.20 | 1.02 | 0.095 | 1.846", "0.40 | 2.04 | 0.370 | 1.206", "0.60 | 3.06 | 0.820 | 0.581", "0.80 | 4.07 | 1.440 | 0.150", "1.00 | 5.09 | 2.219 | 0.000", "1.19 | 6.08 | 3.106 | 0.140", "1.40 | 7.14 | 4.174 | 0.587", "1.63 | 8.31 | 5.424 | 1.374", "1.89 | 9.63 | (6.906) | 2.560"]}, "host_crystal": {"primitive_cell_Å": ["4.9192 0.0000 0.0000", "-2.4596 4.2602 0.0000", "0.0000 0.0000 5.4160"], "supercell_matrix": [[-2, 1, 0], [-2, -3, 0], [2, 1, 2]], "nearest_image_Å": 13, "means_over_directions_in_r²SCAN": {"optical_permittivity": 2.4, "static_permittivity": 4.5, "mean_longitudinal_optical_phonon_meV": 124}, "masses_of_one_band_and_valley_in_HSE06": {"electron": {"density_of_states": 0.49, "harmonic_mean": 0.49}, "hole": {"density_of_states": 4.2, "harmonic_mean": 3.0}}}, "notes_on_the_results": {"notes_with_values_in_HSE06_unless_they_name_another_method": ["This As_Si–O_i(0) lies 1.85 eV above the lowest that was found at that charge, and so is metastable. The level between the two charges' lowest states is at 2.28 eV from the valence band's edge.", "In HSE06, DD-r²SCAN, HISS and r²SCAN the level stops moving along the line before it reaches the conduction band. An excited state, which an extended curve may follow, or other motions could still take it there, so this doesn't show that electrons are captured slowly.", "A level that involves a strongly relaxed state can depend on the cell. "]}, "run_times": ["HSE06 relaxation and search for lower electronic states in our DFT code, 4 runs (145 atoms): 20 to 29 s each on one H100.", "HSE06 in our DFT code: both charges' relaxations, the points of both curves, and the searches for lower electronic states (145 atoms): 127 s on one H100.", "HSE06 relaxation of the perfect supercell, and band edges in the primitive cell, in our DFT code (144 atoms): 15 s on one H200.", "HSE06 electron–phonon couplings with the band edges in our DFT code (145 atoms): 110 s on one H100.", "DD-r²SCAN in our DFT code: both charges' relaxations, the points of both curves, and the searches for lower electronic states (145 atoms): 217 s on one H100.", "DD-r²SCAN relaxation of the perfect supercell, and band edges in the primitive cell, in our DFT code (144 atoms): 14 s on one H200.", "HISS in our DFT code: both charges' relaxations, the points of both curves, and the searches for lower electronic states (145 atoms): 201 s on one H100.", "HISS relaxation of the perfect supercell, and band edges in the primitive cell, in our DFT code (144 atoms): 24 s on one H200.", "r²SCAN in our DFT code: both charges' relaxations, the points of both curves, and the searches for lower electronic states (145 atoms): 652 s on 32 vCPUs (AMD EPYC 9755).", "r²SCAN relaxation of the perfect supercell, and band edges in the primitive cell, in our DFT code (144 atoms): 10 s on 32 vCPUs (AMD EPYC)."]}